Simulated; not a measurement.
{"formula": "Ti5Al11", "space_group": "P4mm", "property": "plasma frequency and Fermi velocity", "method": {"name": "r²SCAN", "program": "The DFT code and BoltzTraP2 26.3.1", "known_error": "In our tests on 28 metals, its plasma frequencies missed the measured ones by 13% in the median and were mostly too high, most of all in the magnets Fe and FeSn, at 1.7 and 2.6 times the measured."}, "notes": ["BoltzTraP2 interpolated the bands from 98 irreducible k-points. The sums over the Fermi surface are at 300 K, without spin–orbit coupling. The plasma frequency is Drude's, unscreened. All electrons are taken to have one mean free path λ, which isn't calculated. Correlations that make electrons heavier are left out."], "structure": {"cell": {"a": 3.906, "c": 16.433}, "sites": [["Ti", "1a", 0, 0, 0], ["Ti", "1a", 0, 0, 0.2397], ["Ti", "1a", 0, 0, 0.4833], ["Ti", "1b", 0.5, 0.5, 0.4965], ["Ti", "1b", 0.5, 0.5, 0.7376], ["Al", "1a", 0, 0, 0.7412], ["Al", "1b", 0.5, 0.5, 0.2422], ["Al", "1b", 0.5, 0.5, 0.9923], ["Al", "2c", 0.5, 0, 0.1181], ["Al", "2c", 0.5, 0, 0.3662], ["Al", "2c", 0.5, 0, 0.6148], ["Al", "2c", 0.5, 0, 0.8677]], "relaxed_in": "r²SCAN", "starting_structure": "a calculated one from the Materials Project"}, "values": {"plasma_frequency_eV": 2.95, "rms_fermi_velocity_1e5_m_per_s": 3.65, "resistivity_times_mean_free_path_1e-16_ohm_m2": 22.6, "lowest_plasma_frequency_eV": 1.58, "highest_plasma_frequency_eV": 3.43, "resistivity_times_mean_free_path_along_best_axis_1e-16_ohm_m2": 16.9, "resistivity_times_mean_free_path_along_worst_axis_1e-16_ohm_m2": 69.2}, "ground_state": {"method": "r²SCAN", "program": "dft", "energy_above_hull_meV_per_atom": 17, "magnetic_order": "none"}, "notes_on_the_results": {"notes": ["The plasma frequency is 3.43 eV in the ab plane and 1.58 along c, with a root mean square of 2.95. On their own k-mesh, these sums have 0.39 states per eV and atom at the Fermi level.", "The resistivity times λ is 16.9 × 10⁻¹⁶ Ω m² in the ab plane and 69.2 along c, with a harmonic mean of 22.6."]}, "run_times": {"this_property": ["r²SCAN single point with band energies, 3 runs (16 atoms, 196 k-points): from 10 s (bands at 44 k-points) to 28 s (bands at 320 k-points) on 16 vCPUs (AMD EPYC), summing to 49 s.", "BoltzTraP2, band interpolation and Boltzmann transport, 2 runs (16 atoms, 7 bands): 2 s (98 irreducible k-points) and 3 s (44 irreducible k-points) on 4 vCPUs (AMD EPYC).", "Together these used 13 vCPU-minutes."]}}